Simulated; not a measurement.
{"formula": "SrAl2Sb2O7", "space_group": "R32", "property": "point defect", "of": {"defect": "Te on Sb's site"}, "method": {"name": "HSE06 supercell at one k-point, with the atoms held where r²SCAN left them after a search in PBEsol, and corrected for its size", "program": "VASP 6.6.1, with our DFT code for the band gap and the permittivities, and pydefect 0.10.1 for the correction"}, "notes": ["Charges from +1 to −3 were calculated, in a supercell of 48 atoms whose images lie 9.9 Å apart. There, at one mean-value k-point, away from Γ, VASP relaxed 14 defect structures with PBEsol, and then, with r²SCAN, the best at each charge that the defect held. A relaxation stops, often at its first step in the second functional, once it is predicted to gain under 4 meV more in the first or 8 meV in the second, and that gain is counted. One that runs out of steps may have up to 50 meV left. The size correction (after Kumagai and Oba) uses a static permittivity of 6.0 to 8.8 by axis.", "Only the nearest neighbours are listed, so longer bonds may be left out.", "The remaining notes are on the crystal's structure and ground state.", "The gap in r²SCAN is typically 20 to 30% too narrow, by our tests."], "caution": "Some of these results are doubtful; see the notes after them.", "values": {"host_band_gap_eV": 4.38, "stable_charges": [1, 0, -1, -2, -3], "transition_levels": [{"charges": "+1/0", "above_valence_band_eV": 3.33, "below_conduction_band_eV": 1.05}, {"charges": "0/-1", "above_valence_band_eV": 3.66, "below_conduction_band_eV": 0.71}, {"charges": "-1/-2", "above_valence_band_eV": 4.11, "below_conduction_band_eV": 0.26}, {"charges": "-2/-3", "above_valence_band_eV": 4.22, "below_conduction_band_eV": 0.16}]}, "structure": {"cell": {"a": 5.36, "c": 23.355}, "sites": [["Sr", "3a", 0, 0, 0], ["Al", "6c", 0, 0, 0.4263], ["Sb", "6c", 0, 0, 0.2214], ["O", "3b", 0, 0, 0.5], ["O", "18f", -0.0002, 0.613, 0.0672]], "relaxed_in": "r²SCAN", "starting_structure": "a calculated one, made by putting other elements into a structure from the Materials Project or the Crystallography Open Database and relaxing it with the learned potential PET-OMat"}, "ground_state": {"method": "r²SCAN", "program": "our DFT code", "energy_above_hull_meV_per_atom": 25, "magnetic_order": "none"}, "notes_on_the_results": {"notes": ["VASP then ran HSE06 on five of the defect's structures and on the perfect cell, with the atoms held. Those are the states that were stable in r²SCAN or might become so, and the hybrid hasn't tested any other charge. The valence-band top is the perfect cell's highest level, moved by r²SCAN's step from its k-point to the true top, and the gap of 4.4 eV is HSE06's by our DFT code. These values leave out spin–orbit coupling, which hardly changes the ground state's gap.", "As the Fermi level rises through the gap, the defect's charge goes from +1 to 0, then −1, then −2, then −3. (+1/0) lies 3.33 eV above the valence-band top and 1.05 eV below the conduction-band bottom. (0/−1) lies 3.66 eV above the valence-band top and 0.71 eV below the conduction-band bottom. (−1/−2) lies 4.11 eV above the valence-band top and 0.26 eV below the conduction-band bottom. (−2/−3) lies 4.22 eV above the valence-band top and 0.16 eV below the conduction-band bottom.", "Counting from the valence-band top, the study from r²SCAN's energies, in the same gap, has (+1/0) at 3.16 eV; (0/−1) at 3.59 eV; (−1/−2) at 3.95 eV; (−2/−3) at 4.19 eV.", "At a charge of +1, it has 3 O at 1.88 Å, where Sb had 3 O at 1.96 Å. At a charge of 0, with one unpaired electron and 50% of the atoms' spin on one Te, it has 3 O at 1.93 to 2.03 Å, where Sb had 3 O at 1.96 Å. At a charge of −1, it has 2 O at 1.97 Å, where Sb had 3 O at 1.96 Å (of which 1 O is now 2.62 Å away), and lies 0.5 Å off the site. At a charge of −2, with one unpaired electron and 65% of the atoms' spin on one Te and one O, it has 2 O at 2.04 to 2.13 Å, where Sb had 3 O at 1.96 Å (of which 1 O is now 2.96 Å away), and lies 0.6 Å off the site. At a charge of −3, it has 1 O at 2.03 Å, where Sb had 3 O at 1.96 Å (of which 2 O are now 2.93 to 3.17 Å away), and lies 1.0 Å off the site, and one Sr atom has moved 0.8 Å towards the defect's site.", "That near the conduction-band bottom, and at so high a charge, (−1/−2) and (−2/−3) may not lie in the gap at all, given the error of the correction for the cell's size.", "The charge −2 is stable by only 0.05 eV, which is within this method's error, so it may not be stable at all. In the study in r²SCAN, the last electron at a charge of −2 and −3 is bound hardly more deeply, if at all, than one that traps itself in the perfect crystal, which gains 0.32 eV with its self-interaction avoided. So it may belong or pass to the host, and those charges may not be stable. HSE06 often makes so wide a gap too narrow, by a few tenths of an eV or, in the widest, by over 2 eV, so levels may lie further from one edge or both than is given, and one just inside the true gap may be missed."], "on_the_method": {"known_error": "Twenty donors' levels were 0.13 eV from measured ones on average, but the eight deeper than 0.1 eV were 0.3 off and the worst 1.2."}}, "run_times": {"this_property": ["Our DFT code, r²SCAN single point (12 atoms, 49 k-points): 4 s on 4 vCPUs (AMD EPYC).", "Our DFT code, HSE06 single point (12 atoms, 36 k-points): 21 s on 16 vCPUs (AMD EPYC).", "Our DFT code, r²SCAN single point with band energies (12 atoms, 108 k-points, bands at 4 k-points): 11 s on 4 vCPUs (AMD EPYC).", "Our DFT code, r²SCAN DFPT Γ-point phonons, permittivity and Born charges with their ground state (12 atoms, 49 k-points, further k-points of its own for the field's response): 29 s on 16 vCPUs (AMD EPYC).", "pydefect, finite-size charge corrections, 19 runs: 2 to 3 s each on 4 vCPUs, summing to 39 s.", "Its runs, timed or not, include those on the perfect crystal, and the semilocal search for the defect's structures."]}}